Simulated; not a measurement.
{"step": "Al(CH3CH(CH2)CH3)Br2* → AlBr2* + CH3CH(CH2)CH3*", "abbreviations": {"CH3CH(CH2)CH3": "isobutyl, C4H9"}, "face": "D0₂₃-ZrAl₃(110)", "about": "Part of a network of reactions for the thermal atomic layer deposition of ZrAl3 on itself. The slab was cut from the crystal at rev-vdW-DF2's lattice (a = 4.007, c = 17.296 Å), and is 8.6 Å thick, with its lowest 57% of atoms held and Al outermost. In rev-vdW-DF2 it had the lowest surface energy of 26 endings of 5 low-index faces that aren't polar, each in its smallest cell, at chemical potentials midway between those of the film's equilibria with its two neighbouring solids. In rev-vdW-DF2's tests of this slab with Cl, CO and an adatom, a finer k-mesh than the energies' moved an energy of adsorption by up to 0.03 eV (1.9%), a wider cell (where the site was the same) by 0.01 eV (0.7%), and more held layers by 0.05 eV (3.6%), where the percentages are of those energies' mean size. The film is taken to be this form of the crystal, though it may grow in another, or be amorphous.", "method": "Plane-wave PAW DFT in our DFT code. rev-vdW-DF2 made the structures and vibrations, from starts that learned potentials proposed, and r²SCAN+rVV10, optB88-vdW and RPBE are single points on those structures. optB88-vdW is close kin to rev-vdW-DF2, so their agreement shows little, and RPBE has no dispersion, so it binds large fragments too weakly. A star marks what is adsorbed. Each fragment is alone in its cell on a clean face, where a film that grows is crowded and rough. Energies are electronic, with no zero-point energy unless they say so. The slab is Al66Zr18, with its lowest 48 atoms held, in a cell of 1.47 nm² by 27.5 Å, with a dipole correction. Its k-mesh is 2×2 shifted for structures and 3×3 shifted for energies, which are extrapolated from a Gaussian smearing of 0.2 eV. Each energy had a search for lower electronic states. rev-vdW-DF2's also tested for a magnet, and the other methods have spin only where it found one. Wavenumbers are with the slab held still, so by the reduced mass the stretch of a bond to one of its atoms is too low, by up to about half where that atom is much the lighter. Reactants and products are each at their lowest found, and apart, from runs that aren't among those timed here. Free molecules and solids were relaxed in rev-vdW-DF2 too, in cells and meshes of their own, and each method has one cutoff for them and the slab. Atoms count as bonded within 1.22 times the sum of their covalent radii plus 0.1 Å, and hollows of different stacking aren't told apart.", "search": "The learned potential PET-MAD began 18 scans and 40 guesses with the bonds half made, and refined the lowest, which it also tried at 24 other places. Another learned potential climbed from 32 copies of the lowest tops. DFT tried 3 of the lowest paths, and a lower one may exist. Moves between sites and conformers are taken to be faster than the step. One calculator jumped between all these structures, which is the likely cause of any warning on its trajectory's energy.", "known_errors": ["Against 15 barriers of small molecules on Ru, Rh, Ir and NiAl, derived from measurements (three are those of functionals that match molecular beams, one of them RPBE), the mean absolute error was 0.41 eV (46% of the mean size) in rev-vdW-DF2, 0.50 (55%) in r²SCAN+rVV10, 0.35 (39%) in optB88-vdW and 0.16 (18%) in RPBE. On average rev-vdW-DF2 put the 7 from the gas 0.56 eV (77%) too low, the 5 splittings on the surface 0.29 eV (31%) too low and the 3 recombinations 0.28 eV (22%) too high. In rev-vdW-DF2, 29 differences between them of over 0.2 eV (0.87 on average) were 58% off, and 86% had the right sign. So rev-vdW-DF2 missed our pass mark (0.2 eV and 25%, with differences under 50% off and 85% right in sign). RPBE met it. Trends between faces are barely tested. No measured case had a halogen, a precursor or a large ligand, or was on Mo or a silicide.", "In all 26 whole reactions that were checked against tabulated enthalpies (of metal halides, carbonyls and RuO₄), all four methods put the way from the gaseous precursor to the film too far uphill, by a mean 1.6 to 1.9 eV a molecule (47% to 57% of the mean size). Their spread doesn't show this error, and how it's shared among the steps is unknown.", "A random 162 steps were searched again on PET-MAD alone, about three times as hard and from another seed. In rev-vdW-DF2 its top was over 0.1 eV lower (about 14% of a typical barrier) in 24, and that much higher in 11. Only 10 of the lower ones were converged saddles that lead to the products, and those were at most 0.5 eV lower.", "As a test of the program alone, VASP made r²SCAN+rVV10 single points on the same structures for 1099 steps of smaller fragments without spin. Its barriers differed from our DFT code's by a mean 0.004 eV (0.6% of their mean size), and by at most 0.03."], "outcome": "The top is a saddle that was converged on DFT's forces, with a negative curvature along its mode. DFT relaxations from its two sides gave the structures before and after it. Those could stop at 0.05 eV/Å, so either may be a shelf and no true minimum.", "top_above_the_reactants_eV": {"rev-vdW-DF2": 0.42, "r²SCAN+rVV10": 0.38, "optB88-vdW": 0.46, "RPBE": 0.44, "range": "0.08 eV, 19% of their mean size (0.08 eV without RPBE)"}, "top_above_the_free_molecule_eV": {"rev-vdW-DF2": -1.77, "r²SCAN+rVV10": -1.89, "optB88-vdW": -1.75, "RPBE": -0.54, "range": "1.35 eV, 91% of their mean size (0.14 eV without RPBE)", "signs": "agree"}, "reaction_energy_eV": {"rev-vdW-DF2": 0.24, "r²SCAN+rVV10": 0.29, "optB88-vdW": 0.27, "RPBE": 0.05, "range": "0.24 eV, 113% of their mean size (0.05 eV without RPBE)", "signs": "agree"}, "rates": {"about": "By transition-state theory, at kT/h over the highest in free energy of the top and the two sides, with no tunnelling, diffusion or count of equivalent paths. Where two fragments meet, a constant is per site, and is to be multiplied by both coverages. The adsorbate's atoms vibrate harmonically on a rigid slab, with imaginary modes and those under 50 cm⁻¹ raised to that, which understates the entropy of what is loosely bound.", "°C": [200, 300, 400], "forward": {"rev-vdW-DF2_zero_point_change_to_the_top_eV": -0.03, "rev-vdW-DF2_prefactor_over_the_top_at_300_°C_per_s": "1.8e+12", "log10_rate_constant_per_s": {"rev-vdW-DF2": [8.1, 8.8, 9.3], "r²SCAN+rVV10": [8.5, 9.1, 9.6], "optB88-vdW": [7.7, 8.5, 9.0], "RPBE": [7.8, 8.6, 9.1], "range": [0.8, 0.6, 0.6], "range_without_RPBE": [0.8, 0.6, 0.6]}}, "backward": {"rev-vdW-DF2_zero_point_change_to_the_top_eV": 0.0, "rev-vdW-DF2_prefactor_over_the_top_at_300_°C_per_s": "5.6e+11", "log10_rate_constant_per_s": {"rev-vdW-DF2": [9.9, 10.2, 10.5], "r²SCAN+rVV10": [10.8, 10.9, 11.1], "optB88-vdW": [9.8, 10.2, 10.4], "RPBE": [7.6, 8.4, 8.9], "range": [3.2, 2.5, 2.2], "range_without_RPBE": [1.0, 0.7, 0.7]}}, "from_the_gas": {"about": "Of an ideal gas that is trapped at every collision, and then either leaves or takes this step, on 15 sites a nm².", "collisions_per_site_and_s_at_10_Pa": [5200.0, 4700.0, 4300.0], "log10_chance_per_collision": {"rev-vdW-DF2": [0.0, 0.0, 0.0], "r²SCAN+rVV10": [0.0, 0.0, 0.0], "optB88-vdW": [0.0, 0.0, 0.0], "RPBE": [-0.6, -1.3, -1.9], "range": [0.6, 1.3, 1.9], "range_without_RPBE": [0.0, 0.0, 0.0]}}}, "in_rev-vdW-DF2": {"apart": {"Al(CH3CH(CH2)CH3)Br2*": "Al to 4 Al and 1 Zr; Br to 1 Al (×2)", "AlBr2*": "Al to 4 Al and 1 Zr; Br to 1 Al (×2)", "CH3CH(CH2)CH3*": "C to 1 Al"}, "along_the_path": {"before": {"eV_against_the_top_on_the_structures_mesh": -0.42, "parting_Al1–C4_Å": 1.99, "bonded": "Al to 3 Al and 1 Zr; Br to 1 Al (×2)"}, "top": {"eV_against_the_top_on_the_structures_mesh": 0.0, "parting_Al1–C4_Å": 2.14, "bonded": "Al to 3 Al and 1 Zr; Br to 1 Al (×2); C to 1 Al"}, "after": {"eV_against_the_top_on_the_structures_mesh": -0.19, "parting_Al1–C4_Å": 3.61, "bonded": "Al to 4 Al and 1 Zr; Br to 1 Al; C to 1 Al"}}, "at_the_top": {"bonds_to_the_slab_Å": {"Al1–Al(s)": [2.61, 2.96, 3.06], "Al1–Zr(s)": [2.89], "Br2–Al(s)": [2.61], "Br3–Al(s)": [2.79], "C4–Al(s)": [2.52]}, "own_bonds_Å": {"Al1–Br2": 2.54, "Al1–Br3": 2.43, "Al1–C4": 2.14, "C4–C7": 1.54, "C7–C9": 1.53, "C7–C13": 1.52}, "bader_charge_e": -1.18, "bader_charges_e": {"Al1": 1.22, "Br2": -0.81, "Br3": -0.8, "C4": -0.76, "C7": 0.08, "C9": 0.03, "C13": 0.02}, "work_function_eV": {"clean": 4.21, "with_it": 4.18}, "d_band_centre_of_the_bonded_atoms_when_clean_eV": 1.24, "largest_move_of_a_slab_atom_Å": 0.12, "wavenumbers_cm-1": "21i 31 46 51 64 79 90 93 100 119 161 174 238 247 262 279 343 368 399 527 535 802 885 932 946 974 1058 1144 1164 1175 1242 1265 1347 1356 1370 1422 1431 1443 1447 2639 2856 2892 2925 2929 2994 2995 3001 3004", "structure_Å": "Al1 0.00 0.00 1.38; Br2 -2.15 -0.77 2.50; Br3 1.80 -1.19 2.50; C4 -0.15 1.84 2.46; H5 -1.15 2.31 2.44; H6 -0.25 1.17 3.35; C7 0.90 2.89 2.83; H8 0.99 3.61 1.97; C9 0.43 3.75 4.01; H10 0.32 3.13 4.91; H11 -0.55 4.21 3.80; H12 1.15 4.55 4.23; C13 2.29 2.33 3.08; H14 3.01 3.14 3.31; H15 2.28 1.63 3.93; H16 2.68 1.79 2.21; Zr(s) -0.18 -0.40 -1.48; Al(s) -0.69 2.11 0.01; Al(s) -2.65 0.02 0.06; Al(s) 2.43 -0.98 -0.21"}}, "notes": ["No barrier was sought between the gas and its adsorbed state."], "run_times": ["a search for a fragment's poses with the learned potential PET-MAD (100 atoms): 947 s on 16 vCPUs (AMD EPYC).", "a search for a step's saddles with the learned potential PET-MAD (100 atoms): 1,270 s on 16 vCPUs (AMD EPYC).", "rev-vdW-DF2 search for a saddle and its ends in our DFT code, with the learned potential PET-MAD choosing the steps, 2 runs (100 atoms): 214 to 1,356 s each on 16 vCPUs (AMD EPYC, Intel Xeon).", "rev-vdW-DF2 relaxation of a slab in our DFT code (84 atoms): 34 s on 16 vCPUs (Intel Xeon).", "rev-vdW-DF2 single point on a slab in our DFT code, with a search for lower electronic states, 3 runs (84 to 100 atoms): 20 to 343 s each on 16 vCPUs (AMD EPYC).", "r²SCAN+rVV10 single point on a slab in our DFT code, with a search for lower electronic states, 2 runs (84 to 100 atoms): 112 to 155 s each on 16 vCPUs (AMD EPYC).", "optB88-vdW single point on a slab in our DFT code, with a search for lower electronic states, 2 runs (84 to 100 atoms): 71 to 113 s each on 16 vCPUs (AMD EPYC, Intel Xeon).", "RPBE single point on a slab in our DFT code, with a search for lower electronic states, 2 runs (84 to 100 atoms): 30 to 122 s each on 16 vCPUs (AMD EPYC, Intel Xeon).", "searches for saddles and their ends with a learned potential, and not DFT (100 atoms): 37 s on one shared H100.", "rev-vdW-DF2 force constants of an adsorbate by finite differences in our DFT code, 3 runs (100 atoms): 570 to 1,569 s each on 16 vCPUs (AMD EPYC, Intel Xeon)."]}